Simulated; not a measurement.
{"material": "VPd₂ on Si(110)", "family": "metallic compounds on silicon and germanium", "design": {"semiconductor": "Si", "face": "(110)", "contact": "VPd2"}, "name": "VPd₂ on Si(110)", "semiconductor": "Si", "semiconductor_face": "(110)", "contact": "VPd2", "contact_structure": "relaxed from COD 1523676", "contact_space_group": "Immm", "spin": "none, so any magnetic order is left out", "terminating_element": null, "segregated_element": null, "method": "Periodic cells of alternating semiconductor and contact, each with two interfaces and its own orientation of the contact, which takes the strain. The learned potential PET-MAD chose each cell's endings and arrangement. Our DFT code then relaxed all but the semiconductor's middle in r²SCAN (PAW, 480 eV). A barrier joins r²SCAN's Fermi level to the bulk's HSE06 band edges through the electrostatic potential in that middle, with spin–orbit coupling in the valence edge. It and the interface energy are means of the cell's two interfaces. The interface energy is against the bulk semiconductor and the strained contact, whose strain energy is the learned potential's, at the chemical potentials given, which are in the middle of any range that is left free, and against the pure element for any added atoms. That with no reservoir has each cell at the potentials that favour it least, of those that the two crystals allow. A relaxation has settled once its forces are under 0.12 eV/Å and the next step promises under 0.03 eV, or once they are under 0.35 eV/Å and two steps have gained under 0.03 eV.", "check_against_measurements": {"summary": "This method failed its comparison with measurements on such contacts. Against published barriers of 12 compound contacts on Si and Ge, half of them sputtered nitrides and most with one reading, it was 0.30 eV off (root mean square). The difference between two contacts was 0.36 eV off, which is worse than the 0.26 eV of predicting none, and had the right sign in only 7 of 18 pairs that differ by 0.2 eV or more. Three of the nitrides, including the worst miss, had an amorphous layer at the interface, which the calculation lacks, but it fails without them too. SiGe and interface energies are unchecked. So these values are this method's, and aren't known to be a real contact's.", "properties": {}}, "notes": ["every interface is clean and at 0 K; the search lets the outer 3 to 4 Å of each crystal mix, which for a reactive metal can take up most or all of the contact, as that may be only 11 Å thick", "the search is short and can miss the lowest arrangement, and the barriers have no image lowering or band bending", "the k-mesh is shifted to leave out the zone's centre, so states at a band's very edge aren't sampled; a negative barrier means that the Fermi level lies in the band, and its size is rough", "VASP supplied the band edges' small steps from the k-mesh to the true extrema, and the spin–orbit shift"], "caution": "Some of these results are doubtful; see the notes after them.", "electron_barrier_eV": 0.63, "hole_barrier_eV": 0.49, "hse06_band_gap_eV": 1.12, "interface_energy_J_per_m2": -0.82, "interface_energy_with_no_reservoir_J_per_m2": -0.37, "values_are": "means over the cells", "cells_without_a_result": 0, "barrier_standard_error_eV": 0.14, "barrier_standard_error_is": "from the 0.14 eV by which such a contact's cells usually scatter", "chemical_potentials_against_the_elements_eV": {"Si": 0.0, "V": -0.42, "Pd": -0.21}, "cells": [{"contact_face": "(001)", "contact_strains_percent": [2.0, 0.0], "area_angstrom2": 41.8, "formula": "Pd35Si51V12", "electron_barrier_eV": 0.63, "hole_barrier_eV": 0.49, "interface_energy_J_per_m2": -0.82, "rough_electron_barriers_at_the_semiconductors_upper_and_lower_faces_from_the_field_in_its_middle_eV": [0.58, 0.68], "depth_of_the_deepest_atom_whose_bonding_differs_from_the_bulks_angstrom": 3.9, "k_mesh": [4, 4, 1], "largest_force_eV_per_angstrom": 0.095, "relaxation_settled": true, "thickest_mixed_layer_angstrom": 4.0, "contact_atoms": 47, "contact_atoms_over_3.6_angstrom_from_the_semiconductors": 20, "structure_from_the_learned_potential": {"lattice_angstrom": [[3.846, 5.44, 0.0], [-3.846, 5.44, 0.0], [1.067, 2.264, 39.053]], "species": ["V", "V", "V", "V", "Pd", "Pd", "Pd", "Pd", "Si", "Si", "Si", "Pd", "Pd", "Pd", "Pd", "Si", "Pd", "Si", "Si", "Pd", "Si", "Si", "Si", "Si", "Si", "Si", "Si", "Si", "Si", "Si", "Si", "Si", "Si", "Si", "Si", "Si", "Si", "Si", "Si", "Si", "Si", "Si", "Si", "Si", "Si", "Si", "Si", "Si", "Si", "Si", "Si", "Si", "Si", "Si", "Si", "Si", "Si", "Si", "Si", "Pd", "Si", "Pd", "Si", "Pd", "Si", "Pd", "Pd", "Si", "Si", "Pd", "Si", "Pd", "Pd", "Pd", "V", "V", "V", "V", "Pd", "Pd", "Pd", "Pd", "Pd", "Pd", "Pd", "Pd", "V", "V", "V", "V", "Pd", "Pd", "Pd", "Pd", "Pd", "Pd", "Pd", "Pd"], "cartesian_positions_angstrom": [[2.579, 6.303, -15.548], [-1.259, 8.968, -15.561], [-1.279, 3.889, -15.41], [-1.288, 6.467, -15.387], [0.208, 2.306, -13.962], [1.206, 4.87, -13.739], [1.127, 7.675, -13.807], [0.261, 10.348, -13.777], [-1.276, 7.968, -13.316], [-1.2, 5.293, -13.228], [2.691, 6.399, -12.436], [-2.568, 6.67, -11.58], [-1.058, 3.423, -11.631], [-0.126, 8.648, -11.346], [0.298, 5.913, -11.284], [1.328, 3.7, -10.916], [2.826, 5.507, -10.161], [-2.638, 4.761, -9.96], [1.529, 7.522, -9.853], [0.167, 2.476, -9.226], [-0.837, 6.087, -9.146], [-0.115, 9.687, -7.848], [-1.733, 7.946, -7.844], [-0.134, 4.276, -7.746], [1.808, 8.284, -7.626], [-1.904, 6.799, -5.776], [1.92, 6.822, -5.77], [-3.858, 5.464, -5.813], [0.034, 5.435, -5.728], [0.0, 9.519, -3.846], [0.0, 4.08, -3.846], [1.923, 2.72, -3.846], [-1.923, 2.72, -3.846], [-1.923, 6.8, -1.923], [1.923, 6.8, -1.923], [-3.846, 5.44, -1.923], [0.0, 5.44, -1.923], [0.0, 9.519, 0.0], [0.0, 4.08, 0.0], [-1.923, 8.159, 0.0], [-1.923, 2.72, 0.0], [-1.923, 6.8, 1.923], [1.923, 6.8, 1.923], [-3.846, 5.44, 1.923], [0.0, 5.44, 1.923], [0.0, 9.519, 3.846], [0.0, 4.08, 3.846], [-1.923, 8.159, 3.846], [-1.923, 2.72, 3.846], [-1.909, 6.814, 5.756], [1.903, 6.767, 5.766], [-3.829, 5.482, 5.719], [-0.022, 5.412, 5.821], [0.043, 9.58, 7.626], [1.967, 2.817, 7.633], [-1.96, 2.64, 7.725], [-0.058, 4.05, 7.785], [3.972, 5.736, 9.398], [-1.723, 7.004, 9.579], [1.318, 4.263, 10.005], [1.827, 6.786, 9.761], [0.625, 8.971, 10.23], [-1.032, 4.722, 9.922], [0.007, 6.506, 11.366], [1.211, 2.346, 11.602], [-0.763, 0.275, 11.649], [-1.003, 3.28, 11.936], [-0.071, 8.858, 12.534], [-0.185, 5.08, 13.359], [2.323, 1.854, 13.708], [-0.102, 1.541, 13.545], [2.163, 4.628, 14.077], [-2.587, 4.725, 14.029], [1.309, 7.289, 13.939], [-0.229, 3.34, 15.366], [-0.184, 5.825, 15.682], [-0.185, 8.625, 15.699], [-0.228, 0.642, 15.765], [1.742, 4.59, 16.822], [1.712, 7.333, 16.811], [-2.146, 4.602, 16.811], [1.73, 1.893, 16.755], [-0.21, 5.969, 18.297], [-0.203, 8.679, 18.292], [-0.195, 0.519, 18.311], [-0.201, 3.239, 18.236], [1.724, 1.888, 19.6], [1.704, 4.597, 19.604], [1.714, 7.311, 19.609], [-2.112, 4.595, 19.608], [-0.21, 5.976, 20.945], [-0.195, 8.694, 20.951], [-0.199, 0.515, 20.934], [-0.211, 3.224, 20.905], [1.717, 1.878, 22.404], [1.656, 4.599, 22.372], [1.719, 7.315, 22.429], [-2.048, 4.591, 22.428]]}, "structure_relaxed_in_r2scan": {"lattice_angstrom": [[3.846, 5.44, 0.0], [-3.846, 5.44, 0.0], [1.172, 2.282, 39.143]], "species": ["V", "V", "V", "V", "Pd", "Pd", "Pd", "Pd", "Si", "Si", "Si", "Pd", "Pd", "Pd", "Pd", "Si", "Pd", "Si", "Si", "Pd", "Si", "Si", "Si", "Si", "Si", "Si", "Si", "Si", "Si", "Si", "Si", "Si", "Si", "Si", "Si", "Si", "Si", "Si", "Si", "Si", "Si", "Si", "Si", "Si", "Si", "Si", "Si", "Si", "Si", "Si", "Si", "Si", "Si", "Si", "Si", "Si", "Si", "Si", "Si", "Pd", "Si", "Pd", "Si", "Pd", "Si", "Pd", "Pd", "Si", "Si", "Pd", "Si", "Pd", "Pd", "Pd", "V", "V", "V", "V", "Pd", "Pd", "Pd", "Pd", "Pd", "Pd", "Pd", "Pd", "V", "V", "V", "V", "Pd", "Pd", "Pd", "Pd", "Pd", "Pd", "Pd", "Pd"], "cartesian_positions_angstrom": [[2.564, 6.272, -15.637], [-1.28, 8.929, -15.613], [-1.275, 3.836, -15.51], [-1.275, 6.41, -15.431], [0.334, 2.258, -14.179], [1.127, 4.87, -13.776], [1.091, 7.688, -13.921], [0.254, 10.322, -13.927], [-1.236, 7.976, -13.304], [-1.276, 5.228, -13.247], [2.709, 6.414, -12.737], [-2.616, 6.709, -11.698], [-0.87, 3.296, -11.876], [-0.04, 8.948, -11.445], [0.106, 6.118, -11.348], [1.316, 3.863, -11.041], [2.636, 5.815, -10.47], [-3.068, 4.924, -9.639], [1.482, 7.826, -10.004], [0.173, 2.606, -9.282], [-1.055, 6.098, -9.278], [-0.06, 9.524, -7.612], [-1.758, 7.927, -7.873], [-0.247, 4.378, -7.803], [1.881, 8.212, -7.626], [-1.9, 6.807, -5.79], [1.956, 6.795, -5.757], [-3.83, 5.453, -5.73], [0.043, 5.437, -5.742], [0.0, 9.519, -3.846], [0.0, 4.08, -3.846], [1.923, 2.72, -3.846], [-1.923, 2.72, -3.846], [-1.923, 6.8, -1.923], [1.923, 6.8, -1.923], [-3.846, 5.44, -1.923], [0.0, 5.44, -1.923], [0.0, 9.519, 0.0], [0.0, 4.08, 0.0], [-1.923, 8.159, 0.0], [-1.923, 2.72, 0.0], [-1.923, 6.8, 1.923], [1.923, 6.8, 1.923], [-3.846, 5.44, 1.923], [0.0, 5.44, 1.923], [0.0, 9.519, 3.846], [0.0, 4.08, 3.846], [-1.923, 8.159, 3.846], [-1.923, 2.72, 3.846], [-1.944, 6.852, 5.773], [1.866, 6.765, 5.753], [-3.853, 5.493, 5.713], [-0.069, 5.431, 5.79], [-0.013, 9.618, 7.628], [1.899, 2.856, 7.665], [-2.042, 2.647, 7.689], [-0.182, 4.077, 7.73], [3.872, 5.742, 9.463], [-1.977, 7.201, 9.727], [1.116, 4.244, 9.872], [1.735, 6.925, 9.806], [0.661, 9.061, 10.419], [-1.17, 4.813, 9.95], [-0.163, 6.562, 11.31], [1.529, 2.95, 11.902], [-1.094, 0.178, 11.588], [-0.868, 3.239, 11.966], [0.053, 8.812, 12.698], [-0.103, 5.085, 13.334], [2.348, 1.722, 13.841], [-0.023, 1.319, 13.374], [2.175, 4.481, 14.05], [-2.404, 4.582, 14.1], [1.386, 7.141, 13.862], [-0.131, 3.205, 15.334], [-0.067, 5.699, 15.714], [-0.062, 8.53, 15.682], [-0.086, 0.674, 15.702], [1.9, 4.533, 16.797], [1.806, 7.248, 16.808], [-2.063, 4.542, 16.836], [1.863, 1.81, 16.776], [-0.093, 5.909, 18.287], [-0.102, 8.619, 18.3], [-0.095, 0.47, 18.294], [-0.082, 3.191, 18.205], [1.826, 1.768, 19.606], [1.814, 4.622, 19.598], [1.822, 7.199, 19.622], [-2.018, 4.617, 19.601], [-0.116, 5.944, 20.961], [-0.083, 8.647, 20.97], [-0.094, 0.478, 20.956], [-0.125, 3.184, 20.893], [1.8, 1.832, 22.4], [1.767, 4.56, 22.319], [1.831, 7.272, 22.436], [-1.959, 4.564, 22.43]]}}], "notes_on_the_results": {"notes": ["in its cell the two crystals have mixed, so the interface isn't abrupt: the barrier there is that of the mixed layer found, and not of the contact's own crystal and face, and the interface energy includes the heat of that reaction, as far as this thin cell and short search let it go", "the search could add or remove atoms at the chemical potentials given, as if from a reservoir, and the interface energy includes what that gained; had the two crystals been their only source, with pure elements left over, the same cells would give −0.37 J/m², or less if those elements reacted in turn"]}, "run_times": ["structure search with the learned potential PET-MAD, 2 runs (98 to 141 atoms): 693 to 930 s each on 16 vCPUs (AMD EPYC).", "r²SCAN relaxation in our DFT code (98 atoms): 145 s on 16 vCPUs (Intel Xeon).", "r²SCAN single point in our DFT code (98 atoms): 722 s on 16 vCPUs (Intel Xeon)."]}